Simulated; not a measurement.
{"formula": "Cs3SbSe3", "space_group": "P2_13", "property": "lattice thermal conductivity", "of": {"temperature_K": 600}, "method": {"name": "the phonons' Boltzmann equation with three-phonon, four-phonon and isotope scattering, and wave-like tunnelling between branches, on forces from r²SCAN+rVV10", "program": "The DFT code, phono3py 4.13 and FourPhonon 1.3, with our own scripts for the force constants", "known_error": "In our tests near 300 K, some in PBEsol, crystals that were too anharmonic for this method or had imaginary modes came out at 0.3 to 4 times the measured value."}, "notes": ["An element's sites are numbered in the order in which the structure lists them.", "Wavevectors q are in the reciprocal axes of the conventional cell.", "The values leave out spin–orbit coupling.", "The remaining notes are on the crystal's structure and ground state.", "The gap in r²SCAN+rVV10 is typically 20 to 30% too narrow, by our tests."], "caution": "Some of these results are doubtful; see the notes after them.", "values": {"conductivity_W_per_m_K": null}, "structure": {"cell": {"a": 10.542}, "sites": [["Cs", "4a", 0.0707, 0.0707, 0.0707], ["Cs", "4a", 0.3119, 0.3119, 0.3119], ["Cs", "4a", 0.8187, 0.8187, 0.8187], ["Sb", "4a", 0.5289, 0.5289, 0.5289], ["Se", "12b", 0.0059, 0.2031, 0.3984]], "relaxed_in": "r²SCAN+rVV10", "starting_structure": "a measured one from the Crystallography Open Database"}, "ground_state": {"method": "r²SCAN+rVV10", "program": "dft", "energy_above_hull_meV_per_atom": 0, "magnetic_order": "none"}, "notes_on_the_results": {"notes": ["The conductivity isn't settled, since in displacements as large as thermal motion's at 600 K the cubic forces are 39.6% of the harmonic ones, and we trust force constants of the lattice at rest only up to 30%. The fitted force constants give no imaginary phonon.", "Its phonons' widths are on average 21.0% of their frequencies, counting none as over 100%, where we trust this perturbation theory only up to 8%. Without four-phonon scattering, whose calculated rates are unsure once they are so high, the mean width would be 12.3%. The solution itself came to 0.16 W/(m K), as a mean over directions. That and the figures below may be far off, and count as no values. In our tests, crystals that were too anharmonic mostly came out at 0.4 to 0.9 times their measured conductivities, but CuI at 4 times. The force constants were fitted to the forces in 50 randomly displaced supercells, with Born charges found by perturbation theory with r²SCAN.", "The heat capacity is 0.98 MJ/(m³ K). In displacements as large as classical thermal motion's, the cubic forces are 40% of the harmonic ones. The strongest bonds set that figure, which says little of a loosely held atom. Over all the modes, most of which carry little heat, the phonons' widths are on average 21.0% of their frequencies, and would be 12.3% without four-phonon scattering. Four-phonon collisions make 25% of the scattering of those that carry the heat.", "Half of the heat is carried by phonons below 14 cm⁻¹, and nine tenths below 43, in a spectrum that reaches 220 and whose widest gap runs from 128 to 203. Half is carried by free paths of over 3.5 nm, in modes that hold 0.40% of the heat capacity. Half is carried by phonons that are faster than 1.0 km/s, and half by those that live longer than 2.3 ps. These medians follow whichever modes still carry the heat, so more scattering can raise them.", "By frequency, in steps of 10 cm⁻¹ from zero, the shares of the heat are 36, 44, 7, 2, 2, 2 and 4%, with 2% above 70. By branch, counted from the lowest at each wavevector, the first 6 carry 37, 24, 20, 4, 0 and 0%, and the other 78 together 15%.", "These are the 8 modes with the largest shares of the heat on this mesh of 125 wavevectors, each with its number of equivalent wavevectors, its frequency, speed and lifetime, and their joint share: branch 1 at q = (1/5, 0, 0), ×6, 7 cm⁻¹, 1.0 km/s, 14 ps, 13.5%; branch 1 at q = (1/5, 1/5, 0), ×12, 10 cm⁻¹, 0.99 km/s, 7.1 ps, 11.2%; branch 2 at q = (1/5, 0, 0), ×6, 7 cm⁻¹, 1.1 km/s, 9.8 ps, 11.1%; branch 3 at q = (1/5, 1/5, 0), ×12, 18 cm⁻¹, 1.6 km/s, 2.2 ps, 9.5%; branch 3 at q = (1/5, 0, 0), ×6, 14 cm⁻¹, 2.0 km/s, 2.3 ps, 8.5%; branch 2 at q = (1/5, 1/5, 0), ×12, 11 cm⁻¹, 1.1 km/s, 2.1 ps, 4.2%; branch 1 at q = (1/5, 1/5, 1/5), ×8, 13 cm⁻¹, 1.1 km/s, 2.4 ps, 2.6%; branch 1 at q = (2/5, 1/5, 1/5), ×24, 16 cm⁻¹, 0.80 km/s, 1.6 ps, 2.4%. The modes nearest Γ also stand for the longer waves that the mesh misses, so their shares, and those of the lowest frequencies, depend on the mesh. The four-phonon rates are sampled at random, so the lifetime and share of a mode that is scattered mostly that way can be far off.", "It would be 9% higher without four-phonon scattering, the same with one isotope of each element, and the same by relaxation times. Tunnelling between modes gives 79% of it, or 0.12 W/(m K), which is left out of the shares of the heat above. Our own correction for the longest sound waves, which phono3py's mesh samples poorly, gives 5% of the conductivity. In grains of 100 nm, whose walls scatter every phonon, it is 0.15 W/(m K), or 94% as much. That includes 0.12 W/(m K) of tunnelling, which was calculated again with the walls' scattering added to the modes' widths. Of the heat in those grains, tunnelling aside, half is carried below 14 cm⁻¹ and nine tenths below 46, and the lowest three branches carry 80%. Tunnelling isn't calculated again for the mean values without four-phonon scattering and with one isotope of each element, but is held at 0.12 W/(m K).", "By the fitted force constants, the lowest optical mode at Γ is 22 cm⁻¹, with 37% of its kinetic energy on Se, 33% on Cs (16% on Cs1 and 11% on Cs3) and 30% on Sb; and the lowest mode of the waves that double the cell, at X, is 15 cm⁻¹, moving the atoms mostly across the wavevector, with 48% of its kinetic energy on Cs (19% on Cs3 and 14% on Cs2), 33% on Se and 19% on Sb. Under 40 cm⁻¹ the fit can be off by tens of cm⁻¹, and can hide a weak instability. A mode can be low because its atoms are heavy, so these shares needn't show which atom is held most loosely.", "At 600 K its phonons are strongly damped. Heat then also shifts their frequencies, which is left out, and can change the value by a third or more.", "A separate calculation of its harmonic spectrum, by frozen waves, found no imaginary mode at its own wavevectors."]}, "run_times": {"this_property": ["Drawing of randomly displaced supercells: 3 s on 4 vCPUs (Intel Xeon).", "r²SCAN+rVV10 single point, 54 runs: from 23 s (84 atoms, 4 k-points) to 2.6 min (140 atoms, 4 k-points) on 16 vCPUs, summing to 49 min.", "r²SCAN DFPT permittivity and Born charges with their ground state (28 atoms, 3×3×3 k-mesh, further k-points of its own for the field's response): 37 s on 16 vCPUs (AMD EPYC).", "phono3py and FourPhonon, phonon Boltzmann transport with three-phonon scattering and randomly sampled four-phonon processes, after a fit of force constants to given forces (28 atoms, 125 three-phonon q-points): 2.9 min on 16 vCPUs (AMD EPYC).", "Together these used 14 vCPU-hours."]}}